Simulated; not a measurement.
{"formula": "Ca4GdO(BO3)3", "space_group": "Cm", "property": "magnetic order and moments", "units": {"net spin moment": "μB per formula unit", "spin moment of Gd": "μB"}, "notes": ["An atom's calculated moment is the spin within a sphere whose radius is about 0.4 of its shortest bond. That isn't what is measured: in an ionic crystal it leaves out part of the ion's spin, a tenth in one test. So no difference from a measured moment is worked out.", "The measured volume is a single paper's, mostly at room temperature, and other papers' can differ from it by 1 or 2%.", "A ground state's magnetic order is among collinear orders.", "A ground state's net spin moment is of the spins alone.", "A ground state's spin moment of Gd is of the spin within an atomic sphere.", "A hybrid's magnetic order is among a few collinear orders from r²SCAN's search.", "The starting structure is a measured one from the Crystallography Open Database, with 18 atoms in the primitive cell.", "Each ground state has the lowest of a few collinear magnetic orders, which needn't be the real crystal's.", "A method without structure_from relaxed the crystal itself. Its time sums all of its runs on this crystal, with any search of magnetic orders. A method with structure_from starts from that ground state, whose runs its time leaves out, and so does one with relaxed_again_from, which then relaxes the crystal by its own method. Runs on elements and free atoms, which many crystals share, are mostly left out too. Machines differ, so like runs' times can differ severalfold. K-points are counted before symmetry."], "calculated": {"the local density approximation": [{"method": "LDA", "program": "our DFT code", "qualified_as": {"net spin moment": "in its own antiferromagnetic order"}, "values": {"magnetic order": "antiferromagnetic", "net spin moment": 0.0, "spin moment of Gd": 6.74}, "volume_above_measured_percent": -4.8, "vCPU_hours": 1.5, "longest_run": "Our DFT code, LDA single point with band energies (36 atoms, 96 k-points, bands at 30 k-points, spin-polarised): 98 s on 16 vCPUs (Intel Xeon)"}], "GGAs": [{"method": "AM05", "program": "VASP 6.6.1", "qualified_as": {"magnetic order": "undecided"}, "values": {"magnetic order": "ferromagnetic", "net spin moment": 7.0, "spin moment of Gd": 6.77}, "volume_above_measured_percent": -0.3}, {"method": "BLYP", "program": "our DFT code", "qualified_as": {"net spin moment": "in its own antiferromagnetic order"}, "values": {"magnetic order": "antiferromagnetic", "net spin moment": 0.0, "spin moment of Gd": 6.78}, "volume_above_measured_percent": 5.4, "vCPU_hours": 1.3, "longest_run": "Our DFT code, BLYP single point with band energies (36 atoms, 90 k-points, bands at 68 k-points, spin-polarised): 81 s on 16 vCPUs (AMD EPYC)"}, {"method": "PBE", "program": "our DFT code", "qualified_as": {"net spin moment": "in its own antiferromagnetic order"}, "values": {"magnetic order": "antiferromagnetic", "net spin moment": 0.0, "spin moment of Gd": 6.78}, "volume_above_measured_percent": 2.7, "vCPU_hours": 2.1, "longest_run": "Our DFT code, PBE single point with band energies (36 atoms, 96 k-points, bands at 106 k-points, spin-polarised): 2.5 min on 16 vCPUs (AMD EPYC)"}, {"method": "PBEsol", "program": "our DFT code", "qualified_as": {"net spin moment": "in its own antiferromagnetic order"}, "values": {"magnetic order": "antiferromagnetic", "net spin moment": 0.0, "spin moment of Gd": 6.76}, "volume_above_measured_percent": -1.2, "vCPU_hours": 2.3, "longest_run": "Our DFT code, PBEsol single point with band energies (36 atoms, 96 k-points, bands at 116 k-points, spin-polarised): 2.5 min on 16 vCPUs (AMD EPYC)"}, {"method": "revPBE", "program": "our DFT code", "qualified_as": {"net spin moment": "in its own antiferromagnetic order"}, "values": {"magnetic order": "antiferromagnetic", "net spin moment": 0.0, "spin moment of Gd": 6.79}, "volume_above_measured_percent": 5.6, "vCPU_hours": 2.2, "longest_run": "Our DFT code, revPBE single point with band energies (36 atoms, 96 k-points, bands at 29 k-points, spin-polarised): 2.9 min on 16 vCPUs (Intel Xeon)"}, {"method": "RPBE", "program": "our DFT code", "qualified_as": {"net spin moment": "in its own antiferromagnetic order"}, "values": {"magnetic order": "antiferromagnetic", "net spin moment": 0.0, "spin moment of Gd": 6.79}, "volume_above_measured_percent": 6.5, "vCPU_hours": 2.1, "longest_run": "Our DFT code, RPBE single point with band energies (36 atoms, 96 k-points, bands at 106 k-points, spin-polarised): 3.3 min on 16 vCPUs (Intel Xeon)"}], "GGAs with dispersion forces": [{"method": "BEEF-vdW", "program": "VASP 6.6.1", "qualified_as": {"magnetic order": "undecided"}, "values": {"magnetic order": "ferromagnetic", "net spin moment": 7.0, "spin moment of Gd": 6.81}, "volume_above_measured_percent": 4.0}, {"method": "optB86b-vdW", "program": "VASP 6.6.1", "qualified_as": {"magnetic order": "undecided"}, "values": {"magnetic order": "ferromagnetic", "net spin moment": 7.0, "spin moment of Gd": 6.78}, "volume_above_measured_percent": 0.0}, {"method": "optB88-vdW", "program": "VASP 6.6.1", "qualified_as": {"magnetic order": "undecided"}, "values": {"magnetic order": "ferromagnetic", "net spin moment": 7.0, "spin moment of Gd": 6.78}, "volume_above_measured_percent": 0.6}, {"method": "PBE+D3", "program": "our DFT code", "qualified_as": {"net spin moment": "in its own antiferromagnetic order"}, "values": {"magnetic order": "antiferromagnetic", "net spin moment": 0.0, "spin moment of Gd": 6.77}, "volume_above_measured_percent": 0.2, "vCPU_hours": 1.9, "longest_run": "Our DFT code, PBE+D3 single point with band energies (36 atoms, 96 k-points, bands at 106 k-points, spin-polarised): 2.4 min on 16 vCPUs (AMD EPYC)"}, {"method": "rev-vdW-DF2", "program": "VASP 6.6.1", "qualified_as": {"magnetic order": "undecided"}, "values": {"magnetic order": "ferromagnetic", "net spin moment": 7.0, "spin moment of Gd": 6.78}, "volume_above_measured_percent": 0.2}, {"method": "revPBE+D3", "program": "our DFT code", "qualified_as": {"net spin moment": "in its own antiferromagnetic order"}, "values": {"magnetic order": "antiferromagnetic", "net spin moment": 0.0, "spin moment of Gd": 6.78}, "volume_above_measured_percent": 0.5, "vCPU_hours": 2.7, "longest_run": "Our DFT code, revPBE+D3 single point with band energies (36 atoms, 96 k-points, bands at 106 k-points, spin-polarised): 3.4 min on 16 vCPUs (Intel Xeon)"}, {"method": "rVV10", "program": "VASP 6.6.1", "qualified_as": {"magnetic order": "undecided"}, "values": {"magnetic order": "ferromagnetic", "net spin moment": 7.0, "spin moment of Gd": 6.78}, "volume_above_measured_percent": 1.8}, {"method": "vdW-DF-cx", "program": "VASP 6.6.1", "qualified_as": {"magnetic order": "undecided"}, "values": {"magnetic order": "ferromagnetic", "net spin moment": 7.0, "spin moment of Gd": 6.78}, "volume_above_measured_percent": -0.6}, {"method": "vdW-DF2", "program": "VASP 6.6.1", "qualified_as": {"magnetic order": "undecided"}, "values": {"magnetic order": "ferromagnetic", "net spin moment": 7.0, "spin moment of Gd": 6.79}, "volume_above_measured_percent": 5.6}, {"method": "vdW-DF3-opt2", "program": "VASP 6.6.1", "qualified_as": {"magnetic order": "undecided"}, "values": {"magnetic order": "ferromagnetic", "net spin moment": 7.0, "spin moment of Gd": 6.78}, "volume_above_measured_percent": -0.4}], "meta-GGAs": [{"method": "LAK", "program": "VASP 6.6.1", "qualified_as": {"magnetic order": "undecided"}, "caution": "Some of these results are doubtful; see the notes after them.", "values": {"magnetic order": "ferromagnetic", "net spin moment": 7.0, "spin moment of Gd": 6.9}, "volume_above_measured_percent": 1.6, "notes_on_the_results": {"notes": ["The rougher runs and the final ones disagree by far more than their k-points explain, so they probably reached different fillings of the orbitals. So the differences from parallel spins in the list aren't couplings of the spins and aren't counted as such, and the order is in doubt."]}}, {"method": "r²SCAN", "program": "our DFT code", "qualified_as": {"net spin moment": "in its own antiferromagnetic order"}, "values": {"magnetic order": "antiferromagnetic", "net spin moment": 0.0, "spin moment of Gd": 6.84}, "volume_above_measured_percent": 0.1, "vCPU_hours": 2.3, "longest_run": "Our DFT code, r²SCAN single point with band energies (36 atoms, 96 k-points, bands at 66 k-points, spin-polarised): 1.9 min on 16 vCPUs (AMD EPYC)"}, {"method": "r²SCAN", "program": "VASP 6.6.1", "qualified_as": {"magnetic order": "undecided"}, "values": {"magnetic order": "ferromagnetic", "net spin moment": 7.0, "spin moment of Gd": 6.84}, "volume_above_measured_percent": -0.1}, {"method": "r²SCAN+D3", "program": "our DFT code", "qualified_as": {"net spin moment": "in its own antiferromagnetic order"}, "values": {"magnetic order": "antiferromagnetic", "net spin moment": 0.0, "spin moment of Gd": 6.84}, "volume_above_measured_percent": -1.0, "vCPU_hours": 3.8, "longest_run": "Our DFT code, r²SCAN+D3 single point with band energies (36 atoms, 96 k-points, bands at 66 k-points, spin-polarised): 3.1 min on 16 vCPUs (Intel Xeon)"}, {"method": "r²SCAN+D4", "program": "our DFT code", "qualified_as": {"net spin moment": "in its own antiferromagnetic order"}, "values": {"magnetic order": "antiferromagnetic", "net spin moment": 0.0, "spin moment of Gd": 6.84}, "volume_above_measured_percent": -0.7, "vCPU_hours": 3.0, "longest_run": "Our DFT code, r²SCAN+D4 single point with band energies (36 atoms, 96 k-points, bands at 66 k-points, spin-polarised): 2.2 min on 16 vCPUs (AMD EPYC)"}, {"method": "r²SCAN+rVV10", "program": "our DFT code", "qualified_as": {"net spin moment": "in its own antiferromagnetic order"}, "values": {"magnetic order": "antiferromagnetic", "net spin moment": 0.0, "spin moment of Gd": 6.84}, "volume_above_measured_percent": -1.0, "vCPU_hours": 4.3, "longest_run": "Our DFT code, r²SCAN+rVV10 single point with band energies (36 atoms, 96 k-points, bands at 116 k-points, spin-polarised): 3.4 min on 16 vCPUs (AMD EPYC)"}], "hybrid functionals": [{"method": "B3LYP", "program": "our DFT code", "qualified_as": {"net spin moment": "in its own antiferromagnetic order"}, "values": {"magnetic order": "antiferromagnetic", "net spin moment": 0.0, "spin moment of Gd": 6.84}, "volume_above_measured_percent": 2.8, "vCPU_hours": 18, "longest_run": "Our DFT code, B3LYP relaxation (18 atoms, 18 k-points, spin-polarised, 8 steps): 21 min on 16 vCPUs (Intel Xeon)"}, {"method": "HSE06", "program": "our DFT code", "qualified_as": {"net spin moment": "in its own antiferromagnetic order"}, "values": {"magnetic order": "antiferromagnetic", "net spin moment": 0.0, "spin moment of Gd": 6.85}, "volume_above_measured_percent": 0.6, "vCPU_hours": 16, "longest_run": "Our DFT code, HSE06 relaxation (36 atoms, 9 k-points, spin-polarised, 10 steps): 24 min on 16 vCPUs (AMD EPYC)"}, {"method": "HSE06+D3", "program": "our DFT code", "qualified_as": {"net spin moment": "in its own antiferromagnetic order"}, "values": {"magnetic order": "antiferromagnetic", "net spin moment": 0.0, "spin moment of Gd": 6.84}, "volume_above_measured_percent": -2.2, "vCPU_hours": 24, "longest_run": "Our DFT code, HSE06+D3 relaxation (36 atoms, 10 k-points, spin-polarised, 7 steps): 26 min on 16 vCPUs (AMD EPYC)"}, {"method": "HSEsol", "program": "our DFT code", "qualified_as": {"net spin moment": "in its own antiferromagnetic order"}, "values": {"magnetic order": "antiferromagnetic", "net spin moment": 0.0, "spin moment of Gd": 6.84}, "volume_above_measured_percent": -2.1, "vCPU_hours": 17, "longest_run": "Our DFT code, HSEsol relaxation (36 atoms, 9 k-points, spin-polarised, 8 steps): 27 min on 16 vCPUs (Intel Xeon)"}, {"method": "PBE0", "program": "our DFT code", "qualified_as": {"net spin moment": "in its own antiferromagnetic order"}, "values": {"magnetic order": "antiferromagnetic", "net spin moment": 0.0, "spin moment of Gd": 6.85}, "volume_above_measured_percent": 0.6, "vCPU_hours": 16, "longest_run": "Our DFT code, PBE0 relaxation (36 atoms, 9 k-points, spin-polarised, 10 steps): 19 min on 16 vCPUs (AMD EPYC)"}, {"method": "r²SCAN0", "program": "our DFT code", "qualified_as": {"magnetic order": "undecided", "net spin moment": "in its own antiferromagnetic order"}, "values": {"magnetic order": "antiferromagnetic", "net spin moment": 0.0, "spin moment of Gd": 6.88}, "volume_above_measured_percent": -0.8, "vCPU_hours": 17, "longest_run": "Our DFT code, r²SCAN0 relaxation (36 atoms, 9 k-points, spin-polarised, 7 steps): 17 min on 16 vCPUs (AMD EPYC)"}, {"method": "r²SCANh", "program": "our DFT code", "qualified_as": {"net spin moment": "in its own antiferromagnetic order"}, "values": {"magnetic order": "antiferromagnetic", "net spin moment": 0.0, "spin moment of Gd": 6.86}, "volume_above_measured_percent": -0.3, "vCPU_hours": 15, "longest_run": "Our DFT code, r²SCANh relaxation (36 atoms, 9 k-points, spin-polarised, 5 steps): 15 min on 16 vCPUs (Intel Xeon)"}]}, "without_a_value": [{"methods": ["SCAN in VASP"], "why": "Our set-up doesn't run it."}, {"methods": ["revTPSS in VASP"], "why": "Our set-up doesn't run it."}, {"methods": ["MS2 in VASP"], "why": "Our set-up doesn't run it."}, {"methods": ["OFR2 in VASP"], "why": "Our set-up doesn't run it."}]}